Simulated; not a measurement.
{"formula": "MgSi2", "space_group": "R-3m", "property": "a calculation that gave no result", "of": {"calculation": "a search for hops in a learned potential", "settings": {"ion": "Si", "by": "vacancy"}}, "method": {"name": "a search for hops in a learned potential, for the crystal as relaxed in r²SCAN", "program": "UPET 0.3.1, and the DFT code"}, "caution": "The crystal's structure or ground state is in some doubt; see the notes after the results.", "structure": {"cell": {"a": 3.733, "c": 14.282}, "sites": [["Mg", "3a", 0, 0, 0], ["Si", "6c", 0, 0, 0.2018]], "relaxed_in": "r²SCAN", "starting_structure": "a calculated one from the Alexandria database"}, "ground_state": {"method": "r²SCAN", "program": "dft", "energy_above_hull_meV_per_atom": 133, "magnetic_order": "none"}, "notes_on_the_results": {"notes": ["No barrier is given for Si by vacancies in all three directions, since the lowest path that was found between Si's own sites needs a hop of 4.33 Å, while Mg's lie 2.86 Å from them, so that a cycle of jumps through those, which isn't tried, may be lower. So DFT had no sound path to calculate. The search ran in the learned potential PET-MAD, in a supercell of 48 atoms that repeats every 9.8 Å, with the crystal's lattice held. The vacancy and its saddles were then relaxed again in a cell of 288 atoms (17.9 Å), whose energies are given. Energies are counted from the vacancy's lowest form. The lowest hops are one of 2.38 Å, with its saddle at 0.29 eV; one of 3.73 Å along a, at 1.63 eV; one of 4.43 Å, at 2.24 eV; one of 4.33 Å, at 3.07 eV; one of 5.23 Å along ⟨−1 1 1⟩, at 3.36 eV. Of 7 candidate hops, all were followed to a saddle, and 2 of those proved to be several hops in a row. As the potential relaxes them, without DFT, the hops that it followed to a saddle cross the crystal in all three directions at 3.07 eV, which fails a check and may be far off. That figure doesn't count as a value. Every barrier, place, length and energy here, but the perfect crystal's, comes from structures that the learned potential relaxed and DFT didn't. In the supercell the potential has 0.25 eV for the saddle that limits its own easiest path, and on the same structures, with no atom moved, a second potential, PET-OMat, has 0.13 eV.", "The remaining notes are on the crystal's structure and ground state.", "Learned potentials relaxed some other structures of this formula and put them higher, and DFT didn't calculate them, so one may still be lower."]}, "run_times": {"this_calculation": ["The learned potential PET-MAD, relaxations and nudged elastic bands for a vacancy's hops, then single points of the smaller cell in PET-OMat (47 atoms, at least 7 paths, minima and saddles relaxed again with 287 atoms): 93 min on 16 vCPUs (AMD EPYC)."]}}